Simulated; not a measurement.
{"formula": "ZnP4O11", "space_group": "P-1", "property": "electric field gradients and quadrupole couplings", "method": {"name": "r²SCAN", "program": "dft", "known_error": "In our tests on 74 crystals, 83 quadrupole couplings of various elements lay typically 10% from the measured ones, and within 25% four times in five, though small ones can be far off."}, "notes": ["The gradients are for atoms at rest. Vzz is the tensor's principal value of largest size. A coupling is the size of eQVzz/h, for the isotope's tabulated quadrupole moment Q (Stone, IAEA, INDC(NDS)-0833, 2021). A site's number counts its element's sites in the structure's order.", "The remaining notes are on the crystal's structure and ground state.", "The gap in r²SCAN is typically 20 to 30% too narrow, by our tests."], "structure": {"cell": {"a": 9.141, "b": 9.206, "c": 10.617, "alpha": 109.11, "beta": 108.18, "gamma": 90.89}, "sites": [["Zn", "2i", 0.2275, 0.2717, 0.0026], ["Zn", "2i", 0.2551, 0.7827, 0.5209], ["P", "2i", 0.091, 0.4504, 0.2538], ["P", "2i", 0.0957, 0.2282, 0.4102], ["P", "2i", 0.0945, 0.9025, 0.2581], ["P", "2i", 0.2387, 0.5752, 0.8864], ["P", "2i", 0.2626, 0.915, 0.0561], ["P", "2i", 0.4136, 0.1104, 0.7871], ["P", "2i", 0.4332, 0.2482, 0.5728], ["P", "2i", 0.4436, 0.5887, 0.7251], ["O", "2i", 0.032, 0.7577, 0.5341], ["O", "2i", 0.0579, 0.1942, 0.8096], ["O", "2i", 0.0779, 0.0841, 0.2746], ["O", "2i", 0.0801, 0.3387, 0.1131], ["O", "2i", 0.0873, 0.5252, 0.7523], ["O", "2i", 0.1397, 0.3671, 0.371], ["O", "2i", 0.1842, 0.8582, 0.1446], ["O", "2i", 0.1901, 0.6011, 0.322], ["O", "2i", 0.1937, 0.033, 1.0011], ["O", "2i", 0.2028, 0.9101, 0.3968], ["O", "2i", 0.2424, 0.5133, 0.9975], ["O", "2i", 0.25, 0.2272, 0.531], ["O", "2i", 0.2614, 0.7594, 0.9334], ["O", "2i", 0.2904, 0.9825, 0.6898], ["O", "2i", 0.3176, 0.643, 0.6324], ["O", "2i", 0.3703, 0.5262, 0.8222], ["O", "2i", 0.3899, 0.2361, 0.9053], ["O", "2i", 0.4059, 0.3147, 0.1881], ["O", "2i", 0.437, 0.9678, 0.1491], ["O", "2i", 0.4816, 0.4268, 0.6314], ["O", "2i", 0.4866, 0.1936, 0.7021], ["O", "2i", 0.4963, 0.1735, 0.4602]], "relaxed_in": "r²SCAN", "starting_structure": "a calculated one from the Materials Project"}, "values": {"sites": {"Zn1": {"Vzz_1e21_V_per_m2": 6.1, "asymmetry": 0.12, "Vzz_axis": "towards a neighbouring O", "isotope": "67Zn", "quadrupole_coupling_size_MHz": 18.0, "highest_NQR_line_MHz": 5.38}, "Zn2": {"Vzz_1e21_V_per_m2": 4.73, "asymmetry": 0.79, "Vzz_axis": "towards a neighbouring O", "isotope": "67Zn", "quadrupole_coupling_size_MHz": 13.9, "highest_NQR_line_MHz": 3.82}, "P1": {"Vzz_1e21_V_per_m2": -9.84, "asymmetry": 0.4}, "P2": {"Vzz_1e21_V_per_m2": -6.51, "asymmetry": 0.36}, "P3": {"Vzz_1e21_V_per_m2": -9.8, "asymmetry": 0.43}, "P4": {"Vzz_1e21_V_per_m2": -6.54, "asymmetry": 0.44}, "P5": {"Vzz_1e21_V_per_m2": -6.78, "asymmetry": 0.27}, "P6": {"Vzz_1e21_V_per_m2": -9.59, "asymmetry": 0.42}, "P7": {"Vzz_1e21_V_per_m2": -6.77, "asymmetry": 0.4}, "P8": {"Vzz_1e21_V_per_m2": -9.15, "asymmetry": 0.49}, "O1": {"Vzz_1e21_V_per_m2": 9.18, "asymmetry": 0.09, "isotope": "17O", "quadrupole_coupling_size_MHz": 5.68, "highest_NQR_line_MHz": 1.7}, "O2": {"Vzz_1e21_V_per_m2": 9.38, "asymmetry": 0.11, "isotope": "17O", "quadrupole_coupling_size_MHz": 5.81, "highest_NQR_line_MHz": 1.74}, "O3": {"Vzz_1e21_V_per_m2": 13.6, "asymmetry": 0.42, "isotope": "17O", "quadrupole_coupling_size_MHz": 8.44, "highest_NQR_line_MHz": 2.45}, "O4": {"Vzz_1e21_V_per_m2": 9.22, "asymmetry": 0.16, "isotope": "17O", "quadrupole_coupling_size_MHz": 5.71, "highest_NQR_line_MHz": 1.7}, "O5": {"Vzz_1e21_V_per_m2": 13.6, "asymmetry": 0.42, "isotope": "17O", "quadrupole_coupling_size_MHz": 8.41, "highest_NQR_line_MHz": 2.44}, "O6": {"Vzz_1e21_V_per_m2": 14.5, "asymmetry": 0.27, "isotope": "17O", "quadrupole_coupling_size_MHz": 8.95, "highest_NQR_line_MHz": 2.65}, "O7": {"Vzz_1e21_V_per_m2": 14.9, "asymmetry": 0.26, "isotope": "17O", "quadrupole_coupling_size_MHz": 9.25, "highest_NQR_line_MHz": 2.74}, "O8": {"Vzz_1e21_V_per_m2": 8.97, "asymmetry": 0.14, "isotope": "17O", "quadrupole_coupling_size_MHz": 5.55, "highest_NQR_line_MHz": 1.66}, "O9": {"Vzz_1e21_V_per_m2": 8.84, "asymmetry": 0.03, "isotope": "17O", "quadrupole_coupling_size_MHz": 5.47, "highest_NQR_line_MHz": 1.64}, "O10": {"Vzz_1e21_V_per_m2": 9.43, "asymmetry": 0.07, "isotope": "17O", "quadrupole_coupling_size_MHz": 5.84, "highest_NQR_line_MHz": 1.75}, "O11": {"Vzz_1e21_V_per_m2": 8.47, "asymmetry": 0.21, "isotope": "17O", "quadrupole_coupling_size_MHz": 5.24, "highest_NQR_line_MHz": 1.56}, "O12": {"Vzz_1e21_V_per_m2": 14.8, "asymmetry": 0.27, "isotope": "17O", "quadrupole_coupling_size_MHz": 9.16, "highest_NQR_line_MHz": 2.71}, "O13": {"Vzz_1e21_V_per_m2": 15.0, "asymmetry": 0.24, "isotope": "17O", "quadrupole_coupling_size_MHz": 9.26, "highest_NQR_line_MHz": 2.75}, "O14": {"Vzz_1e21_V_per_m2": 8.96, "asymmetry": 0.03, "isotope": "17O", "quadrupole_coupling_size_MHz": 5.55, "highest_NQR_line_MHz": 1.66}, "O15": {"Vzz_1e21_V_per_m2": 9.61, "asymmetry": 0.09, "isotope": "17O", "quadrupole_coupling_size_MHz": 5.95, "highest_NQR_line_MHz": 1.78}, "O16": {"Vzz_1e21_V_per_m2": 14.0, "asymmetry": 0.37, "isotope": "17O", "quadrupole_coupling_size_MHz": 8.64, "highest_NQR_line_MHz": 2.52}, "O17": {"Vzz_1e21_V_per_m2": 8.99, "asymmetry": 0.15, "isotope": "17O", "quadrupole_coupling_size_MHz": 5.57, "highest_NQR_line_MHz": 1.66}, "O18": {"Vzz_1e21_V_per_m2": 9.22, "asymmetry": 0.19, "isotope": "17O", "quadrupole_coupling_size_MHz": 5.71, "highest_NQR_line_MHz": 1.7}, "O19": {"Vzz_1e21_V_per_m2": 14.0, "asymmetry": 0.3, "isotope": "17O", "quadrupole_coupling_size_MHz": 8.69, "highest_NQR_line_MHz": 2.56}, "O20": {"Vzz_1e21_V_per_m2": 14.6, "asymmetry": 0.24, "isotope": "17O", "quadrupole_coupling_size_MHz": 9.03, "highest_NQR_line_MHz": 2.68}, "O21": {"Vzz_1e21_V_per_m2": 14.6, "asymmetry": 0.34, "isotope": "17O", "quadrupole_coupling_size_MHz": 9.01, "highest_NQR_line_MHz": 2.64}, "O22": {"Vzz_1e21_V_per_m2": 8.09, "asymmetry": 0.41, "isotope": "17O", "quadrupole_coupling_size_MHz": 5.01, "highest_NQR_line_MHz": 1.46}}}, "ground_state": {"method": "r²SCAN", "program": "dft", "energy_above_hull_meV_per_atom": 0, "magnetic_order": "none"}, "run_times": {"this_property": ["r²SCAN single point with electric field gradients (64 atoms, 48 k-points): 35 s on 16 vCPUs (AMD EPYC)."]}}